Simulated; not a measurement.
{"formula": "Rb2Pd3Se4", "space_group": "Fmmm", "property": "refractive index and optical absorption", "method": {"name": "r²SCAN+rVV10 by independent particles, moved to HSE06's gap, without excitons, local fields, phonons or spin–orbit coupling", "program": "dft", "known_error": "In our tests on 54 crystals with direct gaps over 1.2 eV, it missed the refractive index measured below the gap by 3% on average, while Abbe numbers were about a quarter too high, and absorption near the edge was often only half the measured."}, "notes": ["The onsets share the error of HSE06's gap. In our tests on nine compounds of Pd, Pt or Ir without moments, none an oxide, fluoride or chloride, HSE06 missed the measured gap by 0.3 eV on average, either way.", "Coordinates of k are in the reciprocal axes of the conventional cell."], "caution": "The crystal's structure or ground state is in some doubt; see the notes after the results.", "structure": {"cell": {"a": 6.386, "b": 10.987, "c": 13.496}, "sites": [["Rb", "8i", 0, 0, 0.3498], ["Pd", "4a", 0, 0, 0], ["Pd", "8e", 0.25, 0.25, 0], ["Se", "16m", 0, 0.167, 0.122]], "relaxed_in": "r²SCAN+rVV10", "starting_structure": "a calculated one from the Alexandria database"}, "values": {"refractive_index_at_long_wavelengths": 2.74, "electronic_permittivity": 7.52, "refractive_index_at_589_nm": 3.44, "refractive_index_at_589_nm_by_polarisation": {"along a": 3.11, "along b": 3.21, "along c": 3.93}, "birefringence_at_long_wavelengths": 0.172, "birefringence_at_589_nm": 0.817, "abbe_number": null, "onset_of_direct_absorption_at_1_per_μm_eV": 1.82, "onset_above_band_gap_eV": 0.26, "onset_of_direct_absorption_at_10_per_μm_eV": 2.2, "direct_absorption_at_589_nm_per_μm": 2.8, "efficiency_of_an_ideal_solar_cell_0.5_μm_thick_by_direct_absorption_percent": 21.6}, "ground_state": {"method": "r²SCAN+rVV10", "program": "dft", "energy_above_hull_meV_per_atom": 0, "magnetic_order": "none"}, "notes_on_the_results": {"notes": ["Every transition is moved up by 0.74 eV, which makes the least direct gap 1.82 eV, as in HSE06. The band gap in HSE06 is 1.55 eV, and without phonons nothing is absorbed between the two.", "The transition across r²SCAN+rVV10's least direct gap, at a point near k = (0, 0.83, 0.99), is weak: its Kane energy 2|p|²/m is 0.49 eV, as a mean over polarisations (0.00 along a, 0.00 along b and 1.5 along c). The first transition at that point whose mean Kane energy is 1 eV or more lies 0.90 eV higher.", "Some polarisation reaches 1 per μm at 1.82 eV, and at 2.39 eV all of them do, a spread of 0.57 eV. By axis, it is first reached at 2.39 eV along a, 1.95 eV along b and 1.82 eV along c.", "Up to 9 eV, the mean ε₂, smoothed by 0.1 eV, has peaks of 13 at 3.1 eV and 6.0 at 5.8 eV.", "Light of 589 nm lies above the direct gap, so the index there is the real part of a complex one, which we haven't tested and which can change fast with the wavelength. The mean index doesn't rise from 656 nm to 486, where it is 3.25 and 3.19, so it has no Abbe number.", "Sunlight (AM1.5G) offers 27.1 mA/cm² above the band gap of 1.55 eV, of which a film 500 nm thick on a mirror, with no reflection at its front, absorbs 18.8 by direct transitions. With only the radiative loss of a perfect absorber with that gap, a film's efficiency would be 21.6%.", "The remaining notes are on the crystal's structure and ground state.", "At its size, the gap in r²SCAN+rVV10 is typically 20 to 40% too narrow, by our tests, and can be under half the real one."]}, "run_times": {"this_property": ["HSE06 single point with band energies, 2 runs (9 atoms, 63 k-points): 21 s (bands at 1 k-point) and 37 s (bands at 9 k-points) on 16 vCPUs (Intel Xeon).", "r²SCAN+rVV10 single point with independent-particle optics (9 atoms, 135 k-points, 127 bands, k·p interpolation between the k-points): 1.7 min on 4 vCPUs (Intel Xeon).", "r²SCAN+rVV10 single point with independent-particle optics (9 atoms, 135 k-points, 1 k-point for the optics, 30 empty bands): 42 s on 4 vCPUs (Intel Xeon).", "Together these used 25 vCPU-minutes."]}}